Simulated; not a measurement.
{"formula": "RbKRuBr6", "space_group": "C2", "property": "effective masses", "method": {"name": "r²SCAN+rVV10 without spin–orbit coupling or phonons, as the bare bands' conductivity masses, averaged over each edge's carriers at 300 K", "program": "The DFT code and BoltzTraP2 26.3.1"}, "notes": ["A carrier's mass is the harmonic mean over directions.", "The distance to the next band is the least at one k-point, among the states within 0.1 eV of the edge.", "The moments are held in their order, which a real crystal may have lost at 300 K. Another order, even of nearly the same energy, can halve or double a heavy mass.", "Values are capped at 50 mₑ. A heavier mass is only rough, and the interpolation's noise can make it far too light.", "The remaining notes are on the crystal's structure and ground state.", "Without a U, the gap in r²SCAN+rVV10 of a compound with moments on an open d shell can be several times too narrow.", "r²SCAN+rVV10 can choose the wrong magnetic order, or give one to a crystal that really has none."], "caution": "Some of these results are doubtful; see the notes after them.", "values": {"electron_mass_mₑ": 23, "electron_masses_by_direction_mₑ": {"along b": 16, "at 7° from c": 26, "at 7° from the normal to the bc plane": 37}, "electron_density_of_states_mass_mₑ": 13, "effective_density_of_conduction_states_at_300_K_per_cm3": 1.2e+21, "distance_to_the_next_conduction_band_of_its_spin_eV": 0.0, "hole_mass_mₑ": "over 50", "hole_masses_by_direction_mₑ": {"along a": 22, "along b": "over 50", "normal to the ab plane": "over 50"}, "hole_density_of_states_mass_mₑ": 16, "effective_density_of_valence_states_at_300_K_per_cm3": 1.6e+21, "distance_to_the_next_valence_band_of_its_spin_eV": 0.5}, "structure": {"cell": {"a": 8.373, "b": 10.988, "c": 7.317, "beta": 100.94}, "sites": [["Rb", "2a", 0, 0, 0], ["K", "2b", 0, 0.6805, 0.5], ["Ru", "2b", 0, 0.2637, 0.5], ["Br", "4c", 0.1616, 0.2649, 0.2438], ["Br", "4c", 0.179, 0.4224, 0.6737], ["Br", "4c", 0.1828, 0.1055, 0.6713]], "relaxed_in": "r²SCAN+rVV10", "starting_structure": "a calculated one from the Alexandria database"}, "ground_state": {"method": "r²SCAN+rVV10", "program": "dft", "energy_above_hull_meV_per_atom": 112, "magnetic_order": "antiferromagnetic"}, "notes_on_the_results": {"notes": ["Holes: 22.2 mₑ along a, 580 along b and 860 normal to the ab plane, with a harmonic mean of 63. Their density-of-states mass, with all bands and valleys, is 15.9 mₑ. At the edge's own wavevector, the next band of its spin lies 0.52 eV lower. Among the states within 0.1 eV of the edge, that vertical distance falls to about 0.50 eV.", "The gap of these bands, 0.56 eV, is well under HSE06's, 1.83, so their edges may be other states than the real ones, or have other shapes.", "The magnetic cell is twice as large as the crystal's primitive cell. That folds the bands, so the next band can be the same one, brought from another wavevector.", "The remaining notes are on the crystal's structure and ground state.", "The crystal's relaxation began in space group P312 with 9 atoms in the primitive cell, and didn't keep that symmetry.", "The ground state leaves out spin–orbit coupling, which is strong on Ru, and can change or remove the moments, and with them the order and any gap."], "on_the_method": {"known_error": "We have no test on magnets or on bands as narrow as its electrons' and holes', whose masses depend strongly on the functional, and whose real carriers often hop as small polarons."}}, "run_times": {"this_property": ["r²SCAN+rVV10 single point with band energies, 5 runs (18 atoms, 75 k-points, spin-polarised): from 46 s (bands at 1 k-point) to 3.1 min (bands at 320 k-points) on 16 vCPUs (Intel Xeon), summing to 9.7 min.", "BoltzTraP2, band interpolation and Boltzmann transport (18 atoms, 6 bands, 95 irreducible k-points): 3 s on 4 vCPUs (AMD EPYC).", "Together these used 2.6 vCPU-hours."]}}